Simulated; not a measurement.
{"formula": "CeRuH6", "space_group": "R-3m", "property": "spin–orbit splittings at the band edges", "method": {"name": "r²SCAN with spin–orbit coupling", "program": "dft", "known_error": "In our tests on 11 semiconductors with no atom heavier than tellurium, r²SCAN's split-off energies were typically 5% under the measured ones (in Carrier and Wei, arXiv:cond-mat/0403409), while its gaps are usually too narrow, and its spin splittings have had only one test against measurement (Sakano et al., arXiv:1205.3005)."}, "notes": ["The bands, and so the gap, were made self-consistent with spin–orbit coupling, with no atom moved.", "The crystal has an inversion, which with time reversal keeps every level twofold, so no band's spins are split.", "Coordinates of k are in the reciprocal axes of the conventional cell.", "The remaining notes are on the crystal's structure and ground state.", "r²SCAN leaves the 4f electron of trivalent Ce at the Fermi level, which can make an insulator a metal. A partly filled 4f shell has several states in r²SCAN, and a calculation can end in one that is up to 0.1 eV per atom above the lowest."], "structure": {"cell": {"a": 4.467, "c": 11.344}, "sites": [["Ce", "3a", 0, 0, 0], ["Ru", "3b", 0, 0, 0.5], ["H", "18h", 0.1524, 0.8476, 0.2475]], "relaxed_in": "r²SCAN", "starting_structure": "a calculated one from the Alexandria database"}, "values": {"r²SCAN_gap_without_the_coupling_eV": 0.79, "r²SCAN_gap_with_the_coupling_eV": 0.73, "valence_top_at": "near k = (0, 0.31, 1.07)", "conduction_bottom_at": "near k = (0, 0, 0.5)", "valence_spin_splitting_meV": 0, "valence_spin_splitting_coefficient_α_eV_Å": 0, "conduction_spin_splitting_meV": 0, "conduction_spin_splitting_coefficient_α_eV_Å": 0}, "ground_state": {"method": "r²SCAN", "program": "dft", "energy_above_hull_meV_per_atom": 88, "magnetic_order": "none"}, "notes_on_the_results": {"notes": ["Without the coupling, neither edge is a threefold level that lies clear of the other bands, so no split-off energy is given.", "The remaining notes are on the crystal's structure and ground state.", "At its size, the gap in r²SCAN is typically 20 to 40% too narrow, by our tests, and can be under half the real one."]}, "run_times": {"this_property": ["r²SCAN+SOC single point with band energies (8 atoms, 6×6×6 k-mesh, with a search for the band edges over many further k-points): 6 s on 16 vCPUs (Intel Xeon)."]}}